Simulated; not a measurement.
{"material": "amorphous SiO₂/largely crystalline HfO₂ with an oxide layer of 50% B and 50% La", "family": "dipole layers between amorphous silica and largely crystalline hafnia", "design": {"dopant": "B", "codopant": "La", "share": 50}, "added_cations_1e14_per_cm2": {"B": 3.63, "La": 3.63}, "method": "Learned potentials made this structure. NEP89 quenched the two films, and PET-MAD relaxed them, and then, with every mass set to 25 u, melted the middle of the stack at 5000 K, held it at 3200 K for 4.5 ps, cooled it to 1400 K in 9 ps and then to 100 K, and relaxed it. r²SCAN at 500 eV (PAW, Γ point, dipole correction) then relaxed it for up to 12 steps, towards 0.12 eV/Å. Atoms tagged 0 stayed where the potentials put them, and those tagged 2 moved as one body. The undoped stacks' and crystalline oxides' values were calculated beforehand in the DFT code, with the same PAW files. A threshold shift is the vacuum step of a blank, which is the same stack with a layer of HfO₂, less this stack's.", "check_against_measurements": "This method missed its check: for six elements, differences between mean shifts were 0.32 V off, where 0.25 was allowed and predicting no change gives 0.44. That supports a large change's direction, and not its size. The other quantities are unchecked.", "limits": "There is no silicon channel, gate metal or fixed charge, and the layer was put at the interface by hand. The potentials have no explicit long-range electrostatics. PET-MAD's energies favour large dipoles more than r²SCAN's do, so it probably exaggerates differences between layers. The slab's free faces can set its gap. The melt's height is fixed by an assumed volume for each oxide, which the added thickness mostly repeats.", "note": "This is one small glass. Its step scatters from glass to glass by 0.6 to 1.2 V, depending on the layer, so only the mean of many is a prediction. A state's shares are as the DFT code divides it among the atoms, and another division would give other shares.", "zero_of_the_shifts": "The blank only adds HfO₂ to HfO₂, which should shift nothing, yet its vacuum step lies 0.26 ± 0.05 V from that of the stack with no layer, for an unknown cause. So the zero of these shifts is unsure by about that much, and those from the blank were mostly more negative than the measured ones.", "threshold_shift_of_all_cells_V": {"mean": -0.439, "standard_error": 0.071, "cells": 127, "mean_from_the_stack_with_no_layer": -0.179}, "r2SCAN": {"vacuum_step_hafnia_less_silica_eV": -1.166, "slab_gap_eV": 4.575, "highest_filled_state_shares": {"Si": 0.0, "O": 0.95, "Hf": 0.05, "B": 0.0, "La": 0.0}, "lowest_empty_state_shares": {"Si": 0.0, "O": 0.4, "Hf": 0.59, "B": 0.0, "La": 0.01}, "threshold_shift_V": -0.809, "largest_force_left_eV_per_angstrom": 0.107, "dopants": {"B": {"effective_coordination_number": 2.97, "oxygen_bond_angstrom": 1.377, "share_of_its_oxygens_on_Si": 0.45, "share_of_its_oxygens_on_Hf": 0.45}, "La": {"effective_coordination_number": 5.74, "oxygen_bond_angstrom": 2.453, "share_of_its_oxygens_on_Si": 0.4, "share_of_its_oxygens_on_Hf": 0.7}}, "Si_O_Si_bridges": 42, "oxygens_on_one_Si": 12, "O_O_bonds": 0}, "structure_from_the_learned_potentials": {"cell_angstrom": [10.5, 10.5, 29.0], "elements": "Si Si O O O Si O Si Si O O Si O O Si O O O O O O Si O O Si Si Si Si O O O Si O O O O Si O Si O O O O O Si O O O Si O O Si O Si O O Si O O O Si O Si O O O O O Si O Si O O O O Hf O Hf O Hf O O Hf O Hf Hf O O Hf O O O Hf O Hf O Hf O O O Hf O Hf O Hf Hf O Hf O O O O O O O O O O O O Hf O O O O Hf Hf O O Hf O O O Hf Hf Hf O Hf O O Hf O O O B O B O B O O O B La O O O O La O La O O La", "tags": "01101100010001111011011010111101100111011111110010010011101000001100010021211111222212222112121221111122111221211121212122121212122221222111221111111111111111111111", "positions_angstrom": [[5.265, 9.789, 6.175], [7.476, 5.814, 9.223], [1.455, 6.807, 13.89], [4.364, 3.748, 6.579], [8.545, 5.214, 10.295], [10.086, 3.064, 12.668], [2.082, 4.79, 7.23], [4.171, 7.804, 8.188], [0.012, 1.104, 6.902], [2.331, 0.881, 12.516], [4.382, 6.175, 7.907], [0.307, 8.926, 5.91], [2.952, 1.602, 7.384], [9.304, 1.634, 12.754], [9.983, 8.854, 11.107], [6.816, 0.353, 12.984], [7.467, 7.182, 12.541], [5.263, 8.869, 7.552], [10.243, 3.34, 11.083], [8.773, 9.688, 11.757], [6.665, 4.502, 8.7], [3.479, 7.732, 11.285], [1.804, 2.93, 9.108], [0.81, 10.486, 6.013], [8.455, 0.266, 12.923], [8.231, 9.89, 6.147], [2.624, 3.329, 13.78], [6.224, 6.632, 11.758], [2.522, 7.095, 19.35], [3.009, 9.166, 11.764], [0.596, 0.721, 8.4], [5.802, 10.267, 14.158], [9.211, 4.18, 13.418], [3.448, 6.298, 5.539], [4.139, 8.991, 5.248], [4.825, 7.406, 12.082], [2.17, 10.398, 11.245], [8.124, 2.721, 9.558], [2.056, 1.378, 8.718], [3.149, 1.883, 14.415], [9.451, 8.21, 9.728], [10.246, 5.987, 15.354], [6.461, 6.708, 10.123], [5.954, 0.9, 15.383], [9.336, 3.866, 9.87], [0.672, 9.932, 10.907], [1.498, 8.148, 5.119], [10.365, 4.466, 8.706], [6.074, 2.514, 15.093], [6.758, 9.815, 5.488], [2.825, 8.132, 7.33], [6.482, 3.078, 9.443], [8.307, 6.558, 7.999], [2.994, 7.885, 5.722], [3.842, 7.907, 9.733], [2.776, 0.567, 9.9], [5.166, 3.689, 12.264], [8.932, 0.849, 6.538], [8.907, 10.143, 14.337], [9.318, 9.075, 5.221], [3.603, 5.219, 6.8], [0.397, 2.699, 6.791], [4.455, 2.186, 7.186], [5.073, 0.924, 6.349], [5.798, 3.023, 10.928], [0.027, 7.744, 12.218], [5.297, 2.321, 8.585], [10.45, 8.149, 7.328], [1.056, 3.74, 7.9], [2.187, 6.796, 11.644], [9.045, 8.014, 8.158], [8.076, 9.159, 7.58], [2.082, 5.712, 23.821], [3.871, 9.611, 18.229], [9.078, 5.712, 23.818], [0.23, 0.689, 19.77], [9.008, 4.565, 20.284], [5.658, 8.493, 18.435], [9.682, 3.082, 16.636], [7.308, 0.701, 19.746], [9.071, 2.902, 23.877], [2.077, 0.461, 23.827], [0.329, 1.753, 23.455], [0.333, 0.5, 21.872], [8.828, 4.438, 15.322], [9.084, 9.591, 22.358], [9.083, 0.463, 23.829], [0.328, 3.226, 22.069], [3.83, 7.002, 23.454], [7.664, 2.72, 15.132], [9.523, 8.793, 16.478], [5.579, 8.152, 23.881], [7.367, 5.893, 19.702], [5.575, 0.461, 23.814], [2.452, 8.097, 17.556], [7.338, 0.494, 21.871], [2.081, 4.339, 22.35], [0.151, 4.934, 18.269], [2.118, 4.697, 20.202], [3.685, 2.135, 18.421], [5.598, 3.212, 18.444], [8.998, 1.826, 20.011], [9.075, 4.337, 22.352], [7.316, 5.748, 21.871], [0.524, 6.17, 19.723], [3.897, 0.55, 19.651], [5.603, 2.94, 13.625], [5.573, 4.341, 22.354], [2.082, 2.904, 23.878], [9.066, 9.782, 20.188], [2.08, 8.154, 23.88], [7.369, 2.033, 18.099], [2.038, 10.315, 20.148], [5.608, 9.765, 20.163], [7.334, 8.472, 22.069], [5.621, 1.781, 19.934], [5.575, 5.71, 23.832], [0.668, 2.354, 18.847], [3.818, 0.492, 21.866], [5.397, 3.345, 16.293], [5.581, 9.583, 22.35], [5.572, 2.902, 23.878], [4.431, 7.442, 17.145], [3.831, 8.468, 22.061], [7.271, 5.669, 15.362], [3.825, 1.752, 23.447], [3.884, 5.705, 19.779], [3.827, 3.216, 22.053], [1.933, 6.641, 16.206], [7.329, 7.001, 23.456], [0.333, 8.472, 22.059], [0.334, 5.749, 21.866], [7.322, 3.222, 22.059], [9.203, 3.378, 18.652], [0.333, 7.005, 23.449], [2.082, 9.59, 22.352], [3.834, 5.745, 21.87], [9.0, 8.486, 18.564], [5.611, 4.472, 20.173], [9.096, 7.023, 19.961], [7.325, 1.755, 23.45], [9.085, 8.152, 23.881], [7.304, 9.861, 18.147], [4.124, 4.78, 17.984], [1.208, 7.104, 12.584], [1.058, 3.161, 13.368], [1.021, 6.465, 15.179], [7.393, 4.517, 18.241], [0.15, 9.484, 16.887], [1.411, 9.442, 16.46], [7.377, 7.32, 18.107], [2.871, 4.329, 15.022], [3.263, 0.845, 13.534], [8.433, 0.814, 16.305], [6.235, 8.869, 14.782], [5.8, 5.158, 12.329], [0.459, 7.867, 18.468], [4.268, 10.433, 13.634], [8.324, 7.731, 14.49], [3.535, 3.686, 12.438], [2.002, 3.602, 17.438], [5.507, 7.032, 19.8], [10.241, 10.402, 17.903], [4.837, 5.677, 15.716]]}, "structure_after_r2SCAN": {"cell_angstrom": [10.5, 10.5, 29.0], "elements": "Si Si O O O Si O Si Si O O Si O O Si O O O O O O Si O O Si Si Si Si O O O Si O O O O Si O Si O O O O O Si O O O Si O O Si O Si O O Si O O O Si O Si O O O O O Si O Si O O O O Hf O Hf O Hf O O Hf O Hf Hf O O Hf O O O Hf O Hf O Hf O O O Hf O Hf O Hf Hf O Hf O O O O O O O O O O O O Hf O O O O Hf Hf O O Hf O O O Hf Hf Hf O Hf O O Hf O O O B O B O B O O O B La O O O O La O La O O La", "tags": "01101100010001111011011010111101100111011111110010010011101000001100010021211111222212222112121221111122111221211121212122121212122221222111221111111111111111111111", "positions_angstrom": [[5.265, 9.789, 6.175], [7.469, 5.819, 9.214], [1.531, 7.115, 13.849], [4.364, 3.748, 6.579], [8.535, 5.229, 10.289], [10.216, 3.261, 12.653], [2.082, 4.79, 7.23], [4.171, 7.804, 8.188], [0.012, 1.104, 6.902], [2.444, 0.928, 12.544], [4.382, 6.175, 7.907], [0.307, 8.926, 5.91], [2.952, 1.602, 7.384], [9.375, 1.869, 12.809], [10.014, 8.973, 11.067], [6.92, 0.509, 12.956], [7.38, 7.481, 12.487], [5.263, 8.869, 7.552], [10.292, 3.433, 11.056], [8.886, 9.988, 11.6], [6.665, 4.502, 8.7], [3.473, 7.769, 11.273], [1.802, 2.928, 9.102], [0.81, 10.486, 6.013], [8.555, 0.472, 12.846], [8.231, 9.89, 6.147], [2.771, 3.521, 13.713], [6.257, 6.697, 11.724], [2.838, 7.405, 19.234], [3.286, 9.268, 11.769], [0.596, 0.721, 8.4], [5.958, 10.461, 14.193], [9.44, 4.442, 13.411], [3.448, 6.298, 5.539], [4.139, 8.991, 5.248], [4.734, 7.194, 12.064], [2.325, 10.432, 11.278], [8.158, 2.728, 9.527], [2.056, 1.378, 8.718], [3.25, 2.08, 14.379], [9.468, 8.275, 9.72], [10.429, 6.238, 15.368], [6.472, 6.755, 10.084], [6.2, 1.114, 15.388], [9.34, 3.891, 9.859], [0.857, 9.865, 10.937], [1.498, 8.148, 5.119], [10.365, 4.466, 8.706], [6.286, 2.719, 15.05], [6.758, 9.815, 5.488], [2.825, 8.132, 7.33], [6.51, 3.067, 9.417], [8.307, 6.558, 7.999], [2.994, 7.885, 5.722], [3.84, 7.919, 9.723], [2.829, 0.615, 9.898], [5.337, 3.773, 12.232], [8.932, 0.849, 6.538], [9.044, 10.296, 14.218], [9.318, 9.075, 5.221], [3.603, 5.219, 6.8], [0.397, 2.699, 6.791], [4.455, 2.186, 7.186], [5.073, 0.924, 6.349], [5.866, 3.024, 10.908], [-0.098, 7.87, 12.263], [5.297, 2.321, 8.585], [10.45, 8.149, 7.328], [1.056, 3.74, 7.9], [2.046, 7.033, 11.555], [9.045, 8.014, 8.158], [8.076, 9.159, 7.58], [2.417, 6.022, 23.68], [4.2, 9.9, 18.088], [9.413, 6.022, 23.676], [0.554, 0.96, 19.634], [9.333, 4.862, 20.144], [5.986, 8.782, 18.268], [9.962, 3.327, 16.519], [7.632, 0.99, 19.606], [9.406, 3.212, 23.736], [2.412, 0.771, 23.686], [0.664, 2.063, 23.314], [0.668, 0.81, 21.73], [9.015, 4.703, 15.309], [9.42, 9.9, 22.216], [9.418, 0.773, 23.688], [0.663, 3.536, 21.928], [4.165, 7.311, 23.312], [7.864, 2.99, 15.07], [9.859, 9.079, 16.322], [5.915, 8.461, 23.739], [7.698, 6.188, 19.543], [5.91, 0.771, 23.672], [2.76, 8.405, 17.436], [7.673, 0.804, 21.73], [2.416, 4.649, 22.209], [0.485, 5.206, 18.151], [2.454, 5.0, 20.068], [4.015, 2.414, 18.311], [5.91, 3.495, 18.337], [9.328, 2.107, 19.894], [9.41, 4.647, 22.21], [7.651, 6.058, 21.73], [0.851, 6.46, 19.586], [4.229, 0.829, 19.519], [5.743, 2.996, 13.577], [5.908, 4.651, 22.213], [2.417, 3.213, 23.737], [9.398, 10.071, 20.044], [2.415, 8.464, 23.738], [7.685, 2.322, 17.985], [2.367, 10.592, 20.008], [5.946, 10.057, 20.007], [7.67, 8.782, 21.927], [5.949, 2.076, 19.821], [5.91, 6.019, 23.691], [0.988, 2.622, 18.725], [4.153, 0.802, 21.725], [5.605, 3.599, 16.202], [5.916, 9.893, 22.209], [5.908, 3.212, 23.737], [4.714, 7.694, 17.037], [4.166, 8.778, 21.919], [7.442, 5.93, 15.26], [4.16, 2.062, 23.306], [4.209, 6.026, 19.64], [4.162, 3.526, 21.912], [2.169, 6.926, 16.115], [7.664, 7.311, 23.314], [0.668, 8.782, 21.917], [0.67, 6.059, 21.725], [7.658, 3.532, 21.918], [9.539, 3.645, 18.543], [0.668, 7.315, 23.308], [2.417, 9.899, 22.211], [4.169, 6.055, 21.728], [9.329, 8.776, 18.414], [5.947, 4.78, 20.028], [9.422, 7.317, 19.813], [7.661, 2.065, 23.308], [9.42, 8.461, 23.74], [7.639, 10.152, 17.994], [4.425, 5.068, 17.868], [1.146, 7.314, 12.567], [1.225, 3.321, 13.258], [1.192, 6.742, 15.157], [7.746, 4.811, 18.072], [0.471, 9.783, 16.736], [1.741, 9.753, 16.33], [7.709, 7.608, 17.955], [3.02, 4.558, 14.92], [3.381, 0.989, 13.562], [8.748, 1.082, 16.175], [6.394, 9.069, 14.832], [6.113, 5.175, 12.288], [0.786, 8.168, 18.343], [4.402, 10.602, 13.731], [8.484, 7.95, 14.386], [3.711, 3.87, 12.391], [2.331, 3.866, 17.326], [5.842, 7.338, 19.644], [10.548, 10.695, 17.755], [5.054, 5.96, 15.582]]}, "run_times": ["melt and quench of 2 cells with the learned potential PET-MAD, 64 runs (164 atoms): 2,577 to 6,967 s each on 4 vCPUs (AMD EPYC, Intel Xeon).", "r²SCAN relaxation, 128 runs (164 atoms): 108 to 1,309 s each on 16 vCPUs (AMD EPYC, Intel Xeon).", "HSE06 single point, 4 runs (164 atoms): 462 to 639 s each on 16 vCPUs (AMD EPYC)."]}